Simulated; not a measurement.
{"formula": "Gd2H2I3Cl", "space_group": "P3m1", "property": "electric field gradients and quadrupole couplings", "method": {"name": "r²SCAN+rVV10", "program": "dft", "known_error": "In our tests on 74 crystals, none a known magnet or with a U, 83 quadrupole couplings lay typically 10% from the measured ones, but small ones can be far off, and in four salts with nearly degenerate d orbitals Fe's Mössbauer splittings were mostly 1.6 to 3 times too large."}, "notes": ["The gradients are for atoms at rest. Vzz is the tensor's principal value of largest size. A coupling is the size of eQVzz/h, for the isotope's tabulated quadrupole moment Q (Stone, IAEA, INDC(NDS)-0833, 2021). A site's number counts its element's sites in the structure's order.", "Spin–orbit coupling is left out, which can move the gradients at and beside Gd and I. In our tests it moved some heavy elements' by next to nothing, and Bi's in Bi₂Se₃ by over half.", "The gradient at Gd1 and Gd2 is less sure than the known error says: in our tests on three metals, Gd's was 0.4 to 1.6 times the measured one.", "The gradients are those of the magnetic state, whose order, uneven filling of the orbitals or slight distortion can give a site a gradient or an asymmetry that the structure's symmetry forbids. Where it makes a site's atoms differ, the largest is given. An NQR line leaves out the hyperfine field of that order, which would split it.", "Our tests had no ²H.", "The remaining notes are on the crystal's structure and ground state.", "The gap of a halide in r²SCAN+rVV10 is typically 25 to 35% too narrow, by our tests.", "With spin–orbit coupling a gap in r²SCAN+rVV10 is usually too narrow, so it needn't be nearer the real one than the gap without.", "r²SCAN+rVV10 can choose the wrong magnetic order, or give one to a crystal that really has none."], "structure": {"cell": {"a": 3.967, "c": 14.805}, "sites": [["Gd", "1a", 0, 0, 0], ["Gd", "1a", 0, 0, 0.4732], ["H", "1b", "1/3", "2/3", 0.4765], ["H", "1c", "2/3", "1/3", 0.9998], ["I", "1b", "1/3", "2/3", 0.1444], ["I", "1b", "1/3", "2/3", 0.8553], ["I", "1c", "2/3", "1/3", 0.6189], ["Cl", "1c", "2/3", "1/3", 0.3605]], "relaxed_in": "r²SCAN+rVV10", "starting_structure": "a calculated one from the Open Quantum Materials Database"}, "values": {"sites": {"Gd1": {"Vzz_1e21_V_per_m2": 6.29, "asymmetry": 0.01, "isotope": "155Gd", "quadrupole_coupling_size_MHz": 193, "highest_NQR_line_MHz": 96.5}, "Gd2": {"Vzz_1e21_V_per_m2": 10.3, "asymmetry": 0.0, "isotope": "155Gd", "quadrupole_coupling_size_MHz": 317, "highest_NQR_line_MHz": 158}, "H1": {"Vzz_1e21_V_per_m2": -0.4, "asymmetry": 0.0, "isotope": "2H", "quadrupole_coupling_size_MHz": 0.028, "highest_NQR_line_MHz": 0.021}, "H2": {"Vzz_1e21_V_per_m2": -0.41, "asymmetry": 0.0, "isotope": "2H", "quadrupole_coupling_size_MHz": 0.028, "highest_NQR_line_MHz": 0.021}, "I1": {"Vzz_1e21_V_per_m2": 10.2, "asymmetry": 0.0, "isotope": "127I", "quadrupole_coupling_size_MHz": 170, "highest_NQR_line_MHz": 50.9}, "I2": {"Vzz_1e21_V_per_m2": 10.6, "asymmetry": 0.0, "isotope": "127I", "quadrupole_coupling_size_MHz": 176, "highest_NQR_line_MHz": 52.7}, "I3": {"Vzz_1e21_V_per_m2": 8.5, "asymmetry": 0.0, "isotope": "127I", "quadrupole_coupling_size_MHz": 141, "highest_NQR_line_MHz": 42.4}, "Cl": {"Vzz_1e21_V_per_m2": -0.63, "asymmetry": 0.01, "Vzz_axis": "along c", "isotope": "35Cl", "quadrupole_coupling_size_MHz": 1.25, "highest_NQR_line_MHz": 0.624}}}, "ground_state": {"method": "r²SCAN+rVV10", "program": "dft", "energy_above_hull_meV_per_atom": 9, "magnetic_order": "antiferromagnetic"}, "notes_on_the_results": {"notes": ["By Löwdin's projections, Cl's p orbital along the axis of Vzz holds 1.81 electrons, and the two across it 1.80 each on average. These counts move charge from anions to cations, so they compare only between sites with like neighbours, and to about 0.03 electron. In our tests an imbalance of under 0.2 electron followed the gradient poorly."]}, "run_times": {"this_property": ["r²SCAN+rVV10 single point with electric field gradients (16 atoms, 144 k-points, spin-polarised): 53 s on 16 vCPUs (AMD EPYC).", "r²SCAN+rVV10 single point (16 atoms, 144 k-points, spin-polarised): 1.9 min on 16 vCPUs (Intel Xeon).", "Together these used 45 vCPU-minutes."]}}